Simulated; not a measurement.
{"formula": "AgCrTiS4", "space_group": "P2_1/m", "property": "relaxed structure and formation energy", "method": {"name": "r²SCAN", "program": "dft", "known_error": "On magnetic metals in our tests, it missed measured formation enthalpies by 0.08 eV per atom and volumes by 2% on average. Its competing phases and elements may have used any of our builds. Put on one zero, their energies agreed within 0.13 meV per atom in nine of ten, but about one magnetic run in fifty ended in another state."}, "notes": ["A learned potential took the relaxation's first steps, and DFT finished it. No distortion of lower symmetry was looked for, except any that an order of spins or orbitals brings, so the crystal may be unstable against one.", "The hull is built from a list of measured and predicted phases of these elements, in the same method. Most of those were relaxed by a learned potential and then loosely by DFT, which in a few left the potential's cell as it was.", "In our tests the cohesive energies of 22 transition metals missed by 0.4 eV per atom on average, and a compound carries its elements' errors in proportion.", "The states at the Fermi level are averaged over about 0.1 eV.", "A label such as S1 counts that element's sites, in the structure's order.", "The formation energy is relative to fcc Ag, antiferromagnetic bcc Cr, ω-Ti (lower in r²SCAN than its usual form) and orthorhombic S₈.", "Without a U, r²SCAN can turn an insulating sulfide or selenide with moments into a metal, as r²SCAN did GaV₄S₈ in our tests, though most such metals had no gap in HSE06 either.", "r²SCAN can give a metal moments that are too large, or that the real one lacks, and can choose the wrong order."], "structure": {"cell": {"a": 5.931, "b": 3.47, "c": 12.778, "beta": 91.78}, "sites": [["Ag", "2e", 0.2297, 0.25, 0.2607], ["Cr", "2e", 0.2691, 0.25, 0.5052], ["Ti", "2e", 0.2481, 0.25, 0.9963], ["S", "2e", 0.5776, 0.25, 0.3885], ["S", "2e", 0.5776, 0.25, 0.8904], ["S", "2e", 0.9207, 0.25, 0.5981], ["S", "2e", 0.9231, 0.25, 0.112]], "relaxed_in": "r²SCAN", "before_relaxation": {"source": "a calculated one from the Alexandria database", "space_group": "P2_1/m", "cell": {"a": 5.943, "b": 3.466, "c": 12.896, "beta": 91.33}, "sites": [["Ag", "2e", 0.2326, 0.25, 0.2585], ["Cr", "2e", 0.2676, 0.25, 0.5073], ["Ti", "2e", 0.2468, 0.25, 0.9974], ["S", "2e", 0.5769, 0.25, 0.3911], ["S", "2e", 0.5785, 0.25, 0.8902], ["S", "2e", 0.9183, 0.25, 0.5959], ["S", "2e", 0.9197, 0.25, 0.1123]]}}, "values": {"formation_energy_eV_per_atom": -1.023, "energy_above_hull_meV_per_atom": 44, "cohesive_energy_eV_per_atom": 4.29, "band_gap_eV": 0.0, "states_at_fermi_level_per_eV_per_atom": 0.37, "unenhanced_sommerfeld_coefficient_mJ_per_K2_per_mol_of_atoms": 0.86, "density_g_per_cm3": 4.25, "volume_Å3_per_atom": 18.77, "magnetic_order": "antiferromagnetic", "kind_of_order_is_decided_in_this_method": true, "net_moment_μB_per_formula_unit": 0.0, "dimensions_of_bonding": 3, "is_polar": false, "nearest_neighbours_Å": {"Cr–S": 2.37, "Ti–S": 2.41, "Ag–S": 2.59}, "neighbours": {"Ag": "6 S (2 at 2.59, 2 at 2.68 and 2 at 2.86 Å) and 1 Cr at 3.12 Å [AgS₆ octahedron, uneven bonds, angles 75 to 105°]", "Cr": "6 S at 2.37 to 2.43 Å and 1 Ag at 3.12 Å [CrS₆ octahedron, angles 83 to 94°]", "Ti": "6 S (1 at 2.41, 2 at 2.42 and 3 at 2.47 Å) [TiS₆ octahedron]", "S1": "3 Cr (2 at 2.37 and 1 at 2.40 Å) and 1 Ag at 2.59 Å", "S2": "3 Ti (1 at 2.41 and 2 at 2.47 Å) and 2 Ag at 2.86 Å", "S3": "3 Cr (1 at 2.42 and 2 at 2.43 Å) and 2 Ag at 2.68 Å", "S4": "3 Ti (2 at 2.42 and 1 at 2.47 Å) and 1 Ag at 2.59 Å"}, "shortest_distances_of_other_pairs_Å": {"Cr–Cr": 3.25, "Ag–Ti": 3.38, "Ti–Ti": 3.42, "Ag–Ag": 3.47}, "lowest_mixture_of_other_formulas": [{"formula": "AgCrS2", "space_group": "R-3m", "share_of_atoms": 0.571, "formation_energy_eV_per_atom": -0.744, "structure_is_by_analogy": true}, {"formula": "TiS2", "space_group": "P-3m1", "share_of_atoms": 0.429, "formation_energy_eV_per_atom": -1.498, "structure_is_from": "the Materials Project"}], "energy_above_that_mixture_meV_per_atom": 44}, "notes_on_the_results": {"notes": ["Through its 6 S, Ag shares faces with 1 Cr and 1 Ti, edges with 2 Ag, and corners with 6 Cr and 6 Ti. Through its 6 S, Cr shares a face with 1 Ag, edges with 6 Cr, and corners with 6 Ag. Through its 6 S, Ti shares a face with 1 Ag, edges with 6 Ti, and corners with 6 Ag.", "Another structure of this formula, one from the Materials Project in space group I2_12_12_1, lies 40 meV per atom below the crystal. That structure has a formation energy of −1.063 eV per atom and 19.2 Å³ per atom, and is listed with 14 atoms in its primitive cell. On its own mesh of k-points, that structure's gap is 0.1 eV in r²SCAN (a full calculation may find another magnetic order, and a gap that differs by about 1 eV).", "The AgCrS₂ in the mixture lies 14 meV per atom below a measured form, which is in space group R3m (COD 1534298)."]}, "run_times": {"relaxation_and_ground_state": ["The learned potential PET-OMat, first guess at the structure, which DFT may not use (14 atoms): 9 s on 4 vCPUs (AMD EPYC).", "r²SCAN single point (14 atoms, 40 k-points, spin-polarised): 57 s on 4 vCPUs (Intel Xeon).", "r²SCAN single point, 22 runs: from 7 s (14 atoms, 180 k-points, light settings) to 1.7 min (28 atoms, 168 k-points, spin-polarised) on 16 vCPUs, summing to 14 min.", "r²SCAN relaxation, 2 runs (spin-polarised, 6 steps): 57 s (14 atoms, 160 k-points) and 2.0 min (28 atoms, 84 k-points) on 16 vCPUs (Intel Xeon).", "r²SCAN single point with band energies (28 atoms, 168 k-points, bands at 144 k-points, spin-polarised): 2.0 min on 16 vCPUs (Intel Xeon).", "Together these used 5.2 vCPU-hours."]}}